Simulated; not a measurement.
{"formula": "La2RuC", "space_group": "Immm", "property": "plasma frequency and Fermi velocity", "method": {"name": "r²SCAN+rVV10", "program": "The DFT code and BoltzTraP2 26.3.1", "known_error": "In our tests on 28 metals, its plasma frequencies missed the measured ones by 13% in the median and were mostly too high, most of all in the magnets Fe and FeSn, at 1.7 and 2.6 times the measured."}, "notes": ["BoltzTraP2 interpolated the bands from 190 irreducible k-points. The sums over the Fermi surface are at 300 K, without spin–orbit coupling. The plasma frequency is Drude's, unscreened. All electrons are taken to have one mean free path λ, which isn't calculated. Correlations that make electrons heavier are left out.", "These are the figures of the magnetic order that is given, and can change much with that order.", "The remaining notes are on the crystal's structure and ground state.", "r²SCAN+rVV10 can give a metal moments that are too large, or that the real one lacks, and can choose the wrong order."], "values": {"plasma_frequency_eV": 3.48, "rms_fermi_velocity_1e5_m_per_s": 4.01, "resistivity_times_mean_free_path_1e-16_ohm_m2": 19.3, "lowest_plasma_frequency_eV": 2.23, "highest_plasma_frequency_eV": 5.06, "resistivity_times_mean_free_path_along_best_axis_1e-16_ohm_m2": 10.8, "resistivity_times_mean_free_path_along_worst_axis_1e-16_ohm_m2": 39.7}, "structure": {"cell": {"a": 3.746, "b": 3.9, "c": 14.362}, "sites": [["La", "4i", 0, 0, 0.3764], ["Ru", "2a", 0, 0, 0], ["C", "2d", 0.5, 0, 0.5]], "relaxed_in": "r²SCAN+rVV10", "starting_structure": "a calculated one from the Alexandria database"}, "ground_state": {"method": "r²SCAN+rVV10", "program": "dft", "energy_above_hull_meV_per_atom": 122, "magnetic_order": "antiferromagnetic"}, "notes_on_the_results": {"notes": ["The plasma frequency is 5.06 eV along b, 2.42 along a and 2.23 along c, with a root mean square of 3.48. On their own k-mesh, these sums have 0.76 states per eV and atom at the Fermi level.", "The resistivity times λ is 10.8 × 10⁻¹⁶ Ω m² along b, 26.3 along a and 39.7 along c, with a harmonic mean of 19.3."]}, "run_times": {"this_property": ["r²SCAN+rVV10 single point with band energies, 3 runs (8 atoms, 462 k-points, spin-polarised): from 23 s (bands at 84 k-points) to 30 s (bands at 320 k-points) on 16 vCPUs (AMD EPYC), summing to 78 s.", "BoltzTraP2, band interpolation and Boltzmann transport, 2 runs (8 atoms, 16 bands): 5 s (84 irreducible k-points) and 5 s (190 irreducible k-points) on 4 vCPUs (AMD EPYC).", "Together these used 21 vCPU-minutes."]}}